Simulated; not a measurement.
{"formula": "YMnC2", "space_group": "P6_3/mmc", "property": "relaxed structure and formation energy", "method": {"name": "r²SCAN", "program": "dft", "known_error": "On magnetic metals in our tests, it missed measured formation enthalpies by 0.08 eV per atom and volumes by 2% on average. Its competing phases and elements may have used any of our builds. Put on one zero, their energies agreed within 0.13 meV per atom in nine of ten, but about one magnetic run in fifty ended in another state."}, "notes": ["A learned potential took the relaxation's first steps, and DFT finished it. No distortion of lower symmetry was looked for, except any that an order of spins or orbitals brings, so the crystal may be unstable against one.", "In our tests the cohesive energies of 22 transition metals missed by 0.4 eV per atom on average, and a compound carries its elements' errors in proportion.", "The states at the Fermi level are averaged over about 0.1 eV.", "The formation energy is relative to hcp Y (ferromagnetic in r²SCAN, unlike the real metal; the moments lower that metal by about 40 meV per Y atom), antiferromagnetic δ-Mn (lower in r²SCAN than its usual form) and graphite.", "r²SCAN can give a metal moments that are too large, or that the real one lacks, and can choose the wrong order."], "values": {"formation_energy_eV_per_atom": -0.321, "energy_above_hull_meV_per_atom": 38, "cohesive_energy_eV_per_atom": 5.97, "band_gap_eV": 0.0, "states_at_fermi_level_per_eV_per_atom": 0.26, "unenhanced_sommerfeld_coefficient_mJ_per_K2_per_mol_of_atoms": 0.62, "density_g_per_cm3": 5.63, "volume_Å3_per_atom": 12.37, "magnetic_order": "antiferromagnetic", "kind_of_order_is_decided_in_this_method": true, "net_moment_μB_per_formula_unit": 0.0, "dimensions_of_bonding": 3, "is_polar": false, "nearest_neighbours_Å": {"C–C": 1.46, "Mn–C": 2.14, "Y–C": 2.58}, "neighbours": {"Y": "6 C at 2.58 Å, 6 Mn at 3.09 Å and 6 Y at 3.49 Å [YC₆ octahedron, angles 85 to 95°]", "Mn": "6 C at 2.14 Å and 6 Y at 3.09 Å", "C": "1 C at 1.46 Å, 3 Mn at 2.14 Å and 3 Y at 2.58 Å"}, "shortest_distances_of_other_pairs_Å": {"Mn–Mn": 3.49}, "lowest_mixture_of_other_formulas": [{"formula": "Y10Mn13C18", "space_group": "I-43m", "share_of_atoms": 0.788, "formation_energy_eV_per_atom": -0.353, "structure_is_from": "the Materials Project"}, {"formula": "Y4C7", "space_group": "P2_1/c", "share_of_atoms": 0.159, "formation_energy_eV_per_atom": -0.451, "structure_is_from": "the Materials Project"}, {"formula": "C", "share_of_atoms": 0.053}], "energy_above_that_mixture_meV_per_atom": 29}, "structure": {"cell": {"a": 3.492, "c": 9.368}, "sites": [["Y", "2a", 0, 0, 0], ["Mn", "2c", "1/3", "2/3", 0.25], ["C", "4f", "1/3", "2/3", 0.6722]], "relaxed_in": "r²SCAN", "before_relaxation": {"source": "a guess, made by putting other elements into a known structure and scaling its cell", "space_group": "P6_3/mmc", "cell": {"a": 3.395, "c": 9.424}, "sites": [["Y", "2a", 0, 0, 0], ["Mn", "2c", "1/3", "2/3", 0.25], ["C", "4f", "1/3", "2/3", 0.6657]]}}, "notes_on_the_results": {"notes": ["The hull is built from a list of measured and predicted phases of these elements, in the same method. Most of those were relaxed by a learned potential and then loosely by DFT, which in a few left the potential's cell as it was. Where a further search of such a phase's structure and magnetic order ended lower and lowers the hull, that result counts.", "Through its 6 C, Y shares edges with 6 Y and 6 Mn, and corners with 6 Mn. Through its 6 C, Mn shares edges with 6 Y and 6 Mn, and corners with 6 Y.", "The crystal lies 38 meV per atom above another structure of this formula, one built by analogy with a form of YNiC₂, in space group Amm2. That structure has a formation energy of −0.359 eV per atom and 12.8 Å³ per atom, and is listed with 4 atoms in its primitive cell. On its own mesh of k-points, that structure's gap is zero in r²SCAN.", "Its electrons could fill whole bands, but these overlap the next by at least 1.41 eV."]}, "run_times": {"relaxation_and_ground_state": ["The learned potential PET-OMat, first guess at the structure, which DFT may not use (8 atoms): 8 s on 4 vCPUs (AMD EPYC).", "r²SCAN single point, 8 runs (8 atoms): from 8 s (147 k-points, spin-polarised) to 22 s (1,176 k-points, spin-polarised) on 4 vCPUs (Intel Xeon), summing to 1.8 min.", "r²SCAN single point, 8 runs (spin-polarised): from 9 s (16 atoms, 363 k-points, light settings) to 59 s (32 atoms, 180 k-points, light settings) on 16 vCPUs, summing to 3.3 min.", "r²SCAN relaxation, 3 runs (spin-polarised): from 9 s (8 atoms, 484 k-points, 5 steps) to 25 s (16 atoms, 242 k-points, 5 steps) on 16 vCPUs (Intel Xeon), summing to 58 s.", "r²SCAN single point with band energies (16 atoms, 588 k-points, bands at 168 k-points, spin-polarised): 47 s on 16 vCPUs (Intel Xeon).", "Together these used 88 vCPU-minutes."]}}